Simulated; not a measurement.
{"formula": "Ba3Al2Sn4", "space_group": "C2/m", "property": "optical response and colour of a metal", "method": {"name": "r²SCAN", "program": "dft", "known_error": "In our tests on 21 metals, its reflectance near 633 nm missed the measured one by 4 percentage points in the median, but by 19 to 28 in copper, TiN and AuAl₂, and in an earlier test by 38 in VN."}, "notes": ["The spectrum is that of independent particles, without local fields or spin–orbit coupling. The free electrons' damping isn't calculated, but taken as 0.1 eV. The transitions between bands are smeared by 0.1 eV, and their lifetimes, which would smooth peaks and dips, are left out.", "A reflectance is a flat surface's at normal incidence, and the colour is that of its mirror reflection in daylight. They and ε are means over polarisations. The film is free-standing and has that mean ε, and the sunlight is AM1.5G. The sphere is far smaller than the wavelength, and a value for a range is a mean over photon energy."], "caution": "The crystal's structure or ground state is in some doubt; see the notes after the results.", "structure": {"cell": {"a": 13.704, "b": 4.664, "c": 9.714, "beta": 109.55}, "sites": [["Ba", "2a", 0, 0, 0], ["Ba", "4i", 0.3913, 0, 0.3208], ["Al", "4i", 0.2929, 0, 0.6541], ["Sn", "4i", 0.1143, 0, 0.3932], ["Sn", "4i", 0.2917, 0, 0.9439]], "relaxed_in": "r²SCAN", "starting_structure": "a calculated one from the Open Quantum Materials Database"}, "values": {"unscreened_plasma_energy_of_free_electrons_eV": null, "polarisation_of_plasmon_and_onset": "none, as they are those of the mean ε", "lowest_plasmon_eV": null, "interband_onset_eV": null, "reflectance_percent": {"450 nm": 54, "550 nm": 51, "633 nm": 49, "650 nm": 48}, "permittivity_at_633_nm": {"ε1": 11, "ε2": 19}, "interband_ε2": {"0.5 eV": 9.5, "0.75 eV": 9.6, "1 eV": 19, "1.25 eV": 23, "1.5 eV": 20, "2 eV": 19, "3 eV": 19, "5 eV": 5.9}, "colour_CIELAB": {"L*": 76, "a*": 0, "b*": -4, "C*": 4}, "sunlight_absorbed_by_an_opaque_piece_percent": 50, "daylight_through_a_10_nm_film_percent": 20, "width_of_hyperbolic_range_eV": 0.0, "absorption_of_a_small_sphere_in_water_um2_per_um3": {"400 to 700 nm": 10, "700 to 1350 nm": 3.3}, "mean_interband_ε2_from_800_to_2500_nm": 16}, "ground_state": {"method": "r²SCAN", "program": "dft", "energy_above_hull_meV_per_atom": 0, "magnetic_order": "none"}, "notes_on_the_results": {"notes": ["In this method it is a semimetal, whose few free carriers depend on how the Fermi level is smeared. Their plasma energy comes out about 0.8 eV (0.9 along b, 0.8 along c and 0.7 perpendicular to the bc plane), which is too rough to count as a value, and the plasmon gets none either.", "Up to 8 eV, the mean ε₂ of the transitions between bands has local peaks of 23 at 1.2 eV and 22 at 2.4 eV. It is already over 1 at 0.3 eV, the lowest energy that is looked at, so no onset is given.", "At 633 nm, depending on the polarisation, the reflectance runs from 45 to 51%, a contrast of 6 points.", "The absorption of a small sphere of it in water has no strong, clear peak between 0.5 and 5 eV, but rises to 93 μm² per μm³ by 5 eV. The sphere's plasmon needs ε₁ near −3.5 and a small ε₂.", "From 2.58 eV to 3.35 eV, ε₁ is negative for one polarisation and positive for another. But to count as hyperbolic it has to be larger in size than ε₂ in both, and no such range is 0.05 eV wide. Within that stretch it comes nearest at 2.88 eV, where ε is −7.8 + 22i along b and 6.5 + 18i at 36° from a.", "The remaining notes are on the crystal's structure and ground state.", "The ground state's bands, in r²SCAN, touch or overlap only slightly, and that functional can close a real gap."]}, "run_times": {"this_property": ["r²SCAN single point with independent-particle optics (9 atoms, 240 k-points, 140 bands, k·p interpolation between the k-points): 56 s on 16 vCPUs (AMD EPYC)."]}}